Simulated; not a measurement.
{"formula": "PdSe2", "space_group": "P2_1/c", "property": "refractive index and optical absorption", "method": {"name": "r²SCAN+rVV10 by independent particles, moved to HSE06's gap, without excitons, local fields, phonons or spin–orbit coupling", "program": "dft", "known_error": "In our tests on 54 crystals with direct gaps over 1.2 eV, it missed the refractive index measured below the gap by 3% on average, while Abbe numbers were about a quarter too high, and absorption near the edge was often only half the measured."}, "notes": ["Local fields would lower the index and the absorption most for light polarised perpendicular to its layers. In our tests on four layered semiconductors, that index less the one within the layers was 0.2 to 0.6 too high, so a large birefringence may be half the real one, and a small one many times too small or of the wrong sign.", "The onsets share the error of HSE06's gap. In our tests on nine compounds of Pd, Pt or Ir without moments, none an oxide, fluoride or chloride, HSE06 missed the measured gap by 0.3 eV on average, either way.", "Coordinates of k are in the reciprocal axes of the conventional cell."], "caution": "Some of these results are doubtful; see the notes after them.", "values": {"refractive_index_at_long_wavelengths": 3.56, "electronic_permittivity": 12.7, "refractive_index_at_589_nm": 4.69, "refractive_index_at_589_nm_by_polarisation": {"at 4° from a": 3.82, "nearly perpendicular to the ab plane": 5.0, "along b": 5.18}, "birefringence_at_long_wavelengths": 0.804, "birefringence_at_589_nm": 1.364, "abbe_number": null, "onset_of_direct_absorption_at_1_per_μm_eV": 1.47, "onset_above_band_gap_eV": 0.43, "onset_of_direct_absorption_at_10_per_μm_eV": 1.89, "direct_absorption_at_589_nm_per_μm": 20, "efficiency_of_an_ideal_solar_cell_0.5_μm_thick_by_direct_absorption_percent": 20.9}, "structure": {"cell": {"a": 4.176, "b": 5.723, "c": 5.88, "beta": 110.62}, "sites": [["Pd", "2a", 0, 0, 0], ["Se", "4e", 0.191, 0.1098, 0.6658]], "relaxed_in": "r²SCAN+rVV10", "starting_structure": "a calculated one from the Alexandria database"}, "ground_state": {"method": "r²SCAN+rVV10", "program": "dft", "energy_above_hull_meV_per_atom": 10, "magnetic_order": "none"}, "notes_on_the_results": {"notes": ["Every transition is moved up by 0.59 eV, which makes the least direct gap 1.28 eV, as in HSE06. The band gap in HSE06 is 1.04 eV, and without phonons nothing is absorbed between the two.", "The transition across r²SCAN+rVV10's least direct gap, at a point near k = (0, 0.29, 0), is weak: its Kane energy 2|p|²/m is 0.15 eV, as a mean over polarisations. The first transition at that point whose mean Kane energy is 1 eV or more lies 2.03 eV higher.", "Some polarisation reaches 1 per μm at 1.29 eV, and at 1.82 eV all of them do, a spread of 0.52 eV. The first polarisation lies at 33° from c and the last at 52° from c, 85° apart.", "Up to 8 eV, the mean ε₂, smoothed, has peaks of 20 at 2.8 eV and 17 at 3.4 eV.", "Light of 589 nm lies above the direct gap, so the index there is the real part of a complex one, which we haven't tested and which can change fast with the wavelength. The mean index rises by 0.0440 from 656 to 486 nm, for an Abbe number of 83.9, which doesn't count, since the crystal absorbs at or near those wavelengths.", "Sunlight (AM1.5G) offers 46.2 mA/cm² above the band gap of 1.04 eV, of which a film 500 nm thick on a mirror, with no reflection at its front, absorbs 30.8 by direct transitions. With only the radiative loss of a perfect absorber with that gap, a film's efficiency would be 20.9%.", "The remaining notes are on the crystal's structure and ground state.", "The crystal lies 10 meV per atom above another structure of this formula, one built by analogy with a form of PtSe₂, in space group P-3m1.", "In r²SCAN+rVV10, a gap as narrow as this crystal's is often half the real one, or less."]}, "run_times": {"this_property": ["HSE06 single point with band energies (6 atoms, 126 k-points, bands at 12 k-points): 25 s on 16 vCPUs (AMD EPYC).", "r²SCAN+rVV10 single point with independent-particle optics, 2 runs (6 atoms, 240 k-points): 21 s (1 k-point for the optics, 20 empty bands) and 8.0 min (36 empty bands) on 4 vCPUs (AMD EPYC).", "Together these used 40 vCPU-minutes."]}}